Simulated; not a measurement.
{"formula": "BaGeF6", "space_group": "R-3m", "property": "Bader charges", "method": {"name": "r²SCAN, with Bader's analysis of the density", "program": "our DFT code", "known_error": "In our tests on over 100 crystals, our DFT code's and VASP's mean charges of an element differed by 0.01 e in the median, and by about 0.3 e at most, in perchlorates, where our DFT code's match a calculation with all the electrons."}, "notes": ["A Bader charge is not an oxidation state: in a salt it's usually smaller, and in an alloy it also counts how the atoms share the space.", "Our own script averages the atoms' charges, and gives any maximum of the density on a bond between two like atoms of a non-metal or metalloid to those atoms.", "The remaining notes are on the crystal's structure and ground state.", "A crystal with this formula and space group has been made, but this one began from another, predicted structure, and needn't have the same arrangement of atoms.", "The gap of a halide in r²SCAN is typically 25 to 35% too narrow, by our tests."], "structure": {"cell": {"a": 5.215, "c": 14.466}, "sites": [["Ba", "3a", 0, 0, 0], ["Ge", "3b", 0, 0, 0.5], ["F", "18h", 0.1608, 0.8392, 0.4271]], "relaxed_in": "r²SCAN", "starting_structure": "a calculated one from the Alexandria database"}, "values": {"mean_charges_e": {"Ba": 1.81, "Ge": 2.79, "F": -0.77}, "mean_basin_volumes_Å3": {"Ba": 25.5, "Ge": 5.3, "F": 13.8}}, "ground_state": {"method": "r²SCAN", "program": "our DFT code", "energy_above_hull_meV_per_atom": 63, "magnetic_order": "none"}, "notes_on_the_results": {"notes": ["The remaining notes are on the crystal's structure and ground state.", "The crystal lies 63 meV per atom above another structure of this formula, a measured one (COD 1010206) in space group R-3m too but with its atoms arranged differently."]}, "run_times": {"this_property": ["Our DFT code, r²SCAN single point with Bader charges (8 atoms, 7×7×7 k-mesh): 10 s on 4 vCPUs (Intel Xeon)."]}}